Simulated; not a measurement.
{"conductor": "Cu2Al3 (D513)", "space_group": "P-3m1 (164)", "shape": "a free-standing wire along [10-10]", "atoms_in_the_bare_cut's_repeat": "Al13Cu8", "nominal_diameter_nm_at_r²SCAN's_lattice": 0.74, "series": ["The wires of Cu2Al3 (D513) along [10-10]", "Conductors' bare wires of about 0.8 nm in diameter"], "about": "The ballistic conductance counts the channels that are open along the current, with the atoms at rest. It's the most that this perfect periodic structure could pass, with ideal contacts, and isn't a resistivity: a real line conducts far less once it's longer than a mean free path, and roughness can scatter its surface's states most.", "method": "Plane-wave PAW DFT in VASP, in r²SCAN, PBEsol and RPBE, at 450 eV, with the datasets Al and Cu, about 11 Å of vacuum and no dipole correction. The structure is r²SCAN's, and in PBEsol and RPBE it's scaled evenly to that method's own bulk volume, without being relaxed again. The self-consistent run, which gives the work function, has a Gaussian smearing of 0.06 eV, and k-points that span 60 Å or more. In its fixed potential we took the bands and their slopes at 27 k-points in r²SCAN, on a mesh that is 3 times as fine near the Fermi level. Our own script then continued each level linearly across its cell of that mesh, found the chemical potential at 300 K, and averaged the number of open channels over the electrons' energies. The bulk's values are calculated likewise, along the same direction. The nominal diameter and cross-section are those of a cylinder that holds the conductor's atoms at the bulk's mean volume for an atom. The excess energy is at 0 K, over as much of the bulk crystal as its atoms make, with the rest as Al metal. That is a lower bound, as the conductor may form a richer compound before it can stand beside that element. 1 fΩ m² is 10⁻¹⁵ Ω m², and one quantum is 77.5 µS.", "structure_found_by": "Of the round cuts of about this diameter through the crystal, we took the one that breaks the fewest bonds for its girth and keeps near the formula, by a count of bonds and not by DFT. It keeps r²SCAN's bulk lattice along its axis, in the shortest repeat. PBEsol relaxed all its atoms, both as cut and from a shaken start with no symmetry. The shaken one ended 0.022 eV lower, and r²SCAN then relaxed that. Longer repeats and other packings weren't searched, so it needn't be the lowest form, and a real wire might reconstruct or break up. r²SCAN's relaxation has 0.1 eV of smearing, and k-points that span 80 Å or more. With those it also tried a start with parallel moments and one with mixed signs. No moment of 0.1 μB stayed that lowers the cell by 3 meV, so the final runs start with no spin. r²SCAN was also searched again with its final run's settings, from parallel and mixed moments, and the lowest settled state is taken if it's over 3 meV lower, in that method alone and with no further relaxation.", "tests": "Our sums gave free electrons' exact conductance within 1% in one, two and three dimensions, but they can miscount at a node or a small gap, usually upwards, unless the mesh there is very fine. Several metals' bulk conductances are within about 1% of those that a second code, our DFT code, gave by another method, and CoSi's and CuAl2's within 3%. A finer mesh moved most tested bulks' by at most about 1%. In six wires, of Cu, Ru, Mo, NiAl, CoSi and NbAs, a cutoff of 600 eV, 5 Å more vacuum or denser k-points in the self-consistent run moved r²SCAN's conductance by at most 1.3%, its excess energy by 0.2% and its work function by 0.09 eV (2%). Two other settings matter more. ", "lab_check": "The conductance hasn't been checked against measurements. The work functions missed our check, on 24 clean faces of ten elements, in films of 1.5 nm or more, against Derry, Kern and Worth's recommended values (as arXiv:1902.07811 quotes them). On average r²SCAN's were 0.28 eV (5.9%) off, PBEsol's 0.20 eV (4.2%) and RPBE's 0.41 eV (8.7%), mostly too low, where our mark was 5%. Their changes between faces were 38 to 43% off, against a mark of 35%, though about 89% had the right sign.", "doubts": ["Some of these results are doubtful; see the notes after them."], "results": {"r²SCAN": {"ballistic_conductance_along": {"[10-10]": {"in_quanta_of_2e2_over_h": 2.92, "per_area_of_the_cross_section_per_fOhm_m2": 0.528, "the_bulk's_per_fOhm_m2": 0.558, "over_the_bulk's": 0.945, "quanta_with_the_chemical_potential_shifted_by_eV": {"-0.2": 2.75, "-0.1": 3.02, "+0.1": 2.23, "+0.2": 2.25}, "conductivity_over_the_bulk's_if_all_states_had_one_lifetime": 0.438}}, "density_of_states_at_the_chemical_potential_per_eV_and_atom_of_the_conductor": 0.36, "the_bulk's_density_of_states": 0.19, "work_function_eV": 4.29, "excess_energy_eV_per_atom": 0.666, "excess_energy_per_nominal_surface_J_m2": 1.36}, "PBEsol": {"lengths_scaled_by": 1.0001, "ballistic_conductance_along": {"[10-10]": {"in_quanta_of_2e2_over_h": 2.96, "per_area_of_the_cross_section_per_fOhm_m2": 0.535, "the_bulk's_per_fOhm_m2": 0.591, "over_the_bulk's": 0.905, "quanta_with_the_chemical_potential_shifted_by_eV": {"-0.2": 2.68, "-0.1": 3.34, "+0.1": 2.25, "+0.2": 2.56}, "conductivity_over_the_bulk's_if_all_states_had_one_lifetime": 0.438}}, "density_of_states_at_the_chemical_potential_per_eV_and_atom_of_the_conductor": 0.406, "the_bulk's_density_of_states": 0.234, "work_function_eV": 4.28, "excess_energy_eV_per_atom": 0.675, "excess_energy_per_nominal_surface_J_m2": 1.38}, "RPBE": {"lengths_scaled_by": 1.0197, "ballistic_conductance_along": {"[10-10]": {"in_quanta_of_2e2_over_h": 3.02, "per_area_of_the_cross_section_per_fOhm_m2": 0.524, "the_bulk's_per_fOhm_m2": 0.618, "over_the_bulk's": 0.848, "quanta_with_the_chemical_potential_shifted_by_eV": {"-0.2": 2.62, "-0.1": 3.75, "+0.1": 2.19, "+0.2": 2.58}, "conductivity_over_the_bulk's_if_all_states_had_one_lifetime": 0.424}}, "density_of_states_at_the_chemical_potential_per_eV_and_atom_of_the_conductor": 0.463, "the_bulk's_density_of_states": 0.274, "work_function_eV": 4.18, "excess_energy_eV_per_atom": 0.522, "excess_energy_per_nominal_surface_J_m2": 1.02}}, "agreement_on_the_conductance_per_area": {"[10-10]": {"range_across_methods_as_percent_of_their_mean": 2, "it_is": "below the bulk's in every method"}}, "inside_the_wire": {"about": "In r²SCAN. The shares of the conductance along [10-10] weigh each state by its projections on the atoms' spheres, which favour d orbitals.", "a_bond_joins_atoms_of_the_ideal_cut_within_A": 3.0, "percent_of_the_bulk's_bonds_lost": 31, "mean_change_in_a_bond's_length_percent": 3.5, "widest_distance_across_between_nuclei_A": 5.6, "percent_of_atoms_that_lost_a_bond": 86, "percent_of_the_conductance_on_those": 84}, "structure_in_r²SCAN": {"repeat_A": [[7.095, 0.0, 0.0]], "currents'_directions": {"[10-10]": [1.0, 0.0, 0.0]}, "atoms_A": [["Cu", 2.507, 4.507, 8.079], ["Al", 0.135, 4.191, 7.432], ["Cu", 4.723, 4.134, 7.095], ["Cu", 5.826, 5.595, 8.983], ["Al", 3.467, 6.05, 5.749], ["Al", 4.317, 3.556, 9.644], ["Cu", 1.186, 5.73, 5.846], ["Al", 1.023, 6.1, 9.456], ["Al", 2.426, 3.571, 5.758], ["Al", 5.927, 5.693, 5.595], ["Cu", 6.129, 2.26, 8.618], ["Al", 3.623, 1.885, 7.528], ["Al", 2.285, 4.37, 10.995], ["Cu", 1.137, 1.879, 6.889], ["Al", 1.612, 2.405, 9.184], ["Al", 6.868, 3.864, 10.37], ["Cu", 2.299, 7.134, 7.651], ["Al", -0.051, 7.269, 7.361], ["Al", 5.917, 2.137, 6.188], ["Cu", 4.693, 7.093, 7.498], ["Al", 3.631, 6.295, 9.574]]}, "notes_on_the_results": {"doubts": ["An atom moved by 2.1 Å from the ideal cut, so this has partly rebuilt itself, and may no longer have the named faces or the crystal's packing."]}, "run_times": ["r²SCAN relaxation of a bulk crystal, in VASP, 4 runs (1 to 5 atoms): 12 to 263 s each on 16 vCPUs (AMD EPYC).", "r²SCAN bands of a bulk crystal, in VASP (5 atoms): 396 s on 32 vCPUs (AMD EPYC).", "PBEsol relaxation of a bulk crystal, in VASP, 4 runs (1 to 5 atoms): 6 to 96 s each on 16 vCPUs (AMD EPYC).", "PBEsol bands of a bulk crystal, in VASP (5 atoms): 164 s on 32 vCPUs (AMD EPYC).", "RPBE relaxation of a bulk crystal, in VASP, 4 runs (1 to 5 atoms): 6 to 106 s each on 16 vCPUs (AMD EPYC, Intel Xeon).", "RPBE bands of a bulk crystal, in VASP (5 atoms): 156 s on 32 vCPUs (AMD EPYC).", "PBEsol relaxation of a wire, in VASP, which ended unfinished, 4 runs (21 atoms): 788 to 1,120 s each on 32 vCPUs (AMD EPYC).", "PBEsol relaxation of a wire, in VASP, 2 runs (21 atoms): 361 to 638 s each on 32 vCPUs (AMD EPYC).", "r²SCAN relaxation of a wire, in VASP (21 atoms): 731 s on 32 vCPUs (AMD EPYC).", "r²SCAN single point of a wire, in VASP, 4 runs (21 atoms): 388 to 470 s each on 32 vCPUs (AMD EPYC, Intel Xeon).", "r²SCAN bands of a wire, in VASP (21 atoms): 1,596 s on 32 vCPUs (AMD EPYC).", "r²SCAN single point of a bulk crystal, in VASP, 2 runs (1 to 5 atoms): 20 to 534 s each on 16 vCPUs (AMD EPYC).", "PBEsol bands of a wire, in VASP (21 atoms): 469 s on 32 vCPUs (AMD EPYC).", "PBEsol single point of a bulk crystal, in VASP, 2 runs (1 to 5 atoms): 5 to 192 s each on 16 vCPUs (AMD EPYC, Intel Xeon).", "RPBE bands of a wire, in VASP (21 atoms): 652 s on 32 vCPUs (AMD EPYC).", "RPBE single point of a bulk crystal, in VASP, 2 runs (1 to 5 atoms): 37 to 305 s each on 16 vCPUs (AMD EPYC)."]}